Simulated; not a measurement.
{"formula": "Sr2La3Co4FeO15", "space_group": "R3m", "property": "magnetic moments under pressure", "method": {"name": "r²SCAN+U (U = 2.3 eV on Co and 2.5 eV on Fe), from cells of slightly less and more volume with the shape and atoms relaxed, at 0 K", "program": "dft", "known_error": "In our tests of r²SCAN on three strongly magnetic metals, the net moment's fall with pressure was within 12% of the measured one in two of them, but three times too small in YFe₂, and in 29 crystals whose d ln m/d ln V was 1 or more, another meta-GGA found no magnetic order in half, and typically differed by a factor of two in the rest."}, "notes": ["The remaining notes are on the crystal's structure and ground state.", "r²SCAN+U can choose the wrong magnetic order, or give one to a crystal that really has none."], "caution": "Some of these results are doubtful; see the notes after them.", "structure": {"cell": {"a": 5.425, "c": 33.255}, "sites": [["Sr", "3a", 0, 0, 0], ["Sr", "3a", 0, 0, 0.1994], ["La", "3a", 0, 0, 0.3988], ["La", "3a", 0, 0, 0.6013], ["La", "3a", 0, 0, 0.7993], ["Co", "3a", 0, 0, 0.0997], ["Co", "3a", 0, 0, 0.2997], ["Co", "3a", 0, 0, 0.4997], ["Co", "3a", 0, 0, 0.6996], ["Fe", "3a", 0, 0, 0.8996], ["O", "9b", 0.1659, 0.8341, 0.5328], ["O", "9b", 0.1639, 0.8361, 0.7343], ["O", "9b", 0.1659, 0.8341, 0.3327], ["O", "9b", 0.1674, 0.8326, 0.933], ["O", "9b", 0.1705, 0.8295, 0.1321]], "relaxed_in": "r²SCAN+U (U = 2.3 eV on Co and 2.5 eV on Fe)", "starting_structure": "a calculated one from the Materials Project"}, "values": {"log_moment_slope_with_log_volume": 0.81, "hydrostatic_bulk_modulus_GPa": 177}, "ground_state": {"method": "r²SCAN+U", "program": "dft", "energy_above_hull_meV_per_atom": 22, "magnetic_order": "ferromagnetic"}, "notes_on_the_results": {"notes": ["With 2% less and more volume (steps of 0.02 in ln V), and the shape and atoms relaxed, in the same magnetic order, the pressure changes by +3.71 and −3.36 GPa, which is a bulk modulus of 177 GPa. Each 1% of volume changes a by 0.33% and c by 0.33%.", "The integral of the spin density's size, which is 0.54 μB per atom, changes by −1.57% when squeezed and by +1.67% when stretched, so d ln m/d ln V is 0.81. The net moment doesn't change.", "Its elastic constants didn't settle whether the structure is mechanically stable, and these results are for it with its symmetry kept.", "The remaining notes are on the crystal's structure and ground state.", "The Co and Fe ions lie on a symmetry axis and, by a rough count from the net moment, may have their d level partly filled, and no run started from a Jahn–Teller distortion that alternates from ion to ion. So r²SCAN+U could have missed a gap that needs such a distortion, or an order of the orbitals or charges.", "The crystal comes out as a metal with its U, which suits insulators: a U favours moments, and an order of charges or orbitals that would open a gap can be missed."]}, "run_times": {"this_property": ["r²SCAN+U relaxation in a fixed cell, 5 runs (25 atoms, 392 k-points, spin-polarised): from 72 s (2 steps) to 2.4 min (5 steps) on 16 vCPUs (AMD EPYC), summing to 9.2 min."]}}